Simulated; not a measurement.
{"series": "Responses to fields and strains: ZrO2 with 2 X on cation sites and 1 anion vacancy, in a cell of 32 formula units, as a (001) film at -2% strain", "what_changes": "the element X", "about": "These values are gathered from the members' own records, and the series may have further members that aren't given here. A pair of members is compared in the methods that have both. The methods disagree on it if two put it in opposite orders, each by more than any stated margin, and it's otherwise too close to tell if one is within that margin. Signs are counted likewise. A percentage is null where the mean size is within the margin. Agreement between methods doesn't show that they're right.", "quantities": [{"quantity": "the polar phase's static permittivity normal to the film", "methods_and_checks": ["DFT, for one domain at 0 K, from structures that the learned potential PET-MAD proposed. Each functional has its own relaxations. Against measurements, the static permittivity of stress-free cells in r²SCAN+rVV10 had errors of −31 to +145% (8 values) in HfO2 and its alloys and −11 to +27% (6 values) in ZrO2 and its alloys."], "members": [{"member": "Al", "r²SCAN+rVV10": 34.0, "r²SCAN": 38.3, "PBEsol": 34.9, "LDA": 32.0}, {"member": "Y", "r²SCAN+rVV10": 28.0, "r²SCAN": 28.4, "PBEsol": 29.0, "LDA": 28.8}, {"member": "La", "r²SCAN+rVV10": 32.2, "r²SCAN": 30.4, "PBEsol": 30.4, "LDA": 29.9}, {"member": "Gd", "note": "In LDA the polar cell lies 35% of the way from the pure phase to the tetragonal phase, so its piezoelectric constants can be far from an undistorted one's.", "r²SCAN+rVV10": 41.4, "r²SCAN": 36.1, "PBEsol": 44.7, "LDA": 75.4}, {"member": "Ga", "r²SCAN+rVV10": 34.1, "r²SCAN": 35.2, "PBEsol": 35.9, "LDA": 35.0}, {"member": "Sc", "r²SCAN+rVV10": 26.9, "r²SCAN": 27.4, "PBEsol": 27.8, "LDA": 27.0}, {"member": "In", "r²SCAN+rVV10": 26.5, "r²SCAN": 27.0, "PBEsol": 27.3, "LDA": 26.3}, {"member": "Nd", "r²SCAN+rVV10": 29.9, "r²SCAN": 29.5, "PBEsol": 29.9, "LDA": 29.6}, {"member": "Er", "r²SCAN+rVV10": 27.9, "r²SCAN": 28.2, "PBEsol": 28.7, "LDA": 28.6}, {"member": "Lu", "r²SCAN+rVV10": 27.1, "r²SCAN": 27.5, "PBEsol": 27.8, "LDA": 27.4}], "agreement": {"margin": 0.4, "all methods": {"on_each_member's_sign": {"agree": 10, "disagree": 0}, "on_each_pair's_order": {"agree": 39, "disagree": 2, "too_close_to_tell": 4}}, "r²SCAN against r²SCAN+rVV10": {"on_each_member's_sign": {"agree": 10, "disagree": 0}, "on_each_pair's_order": {"agree": 40, "disagree": 1, "too_close_to_tell": 4}, "mean_difference": 0.0, "mean_absolute_difference_as_percent_of_the_mean_size": 4.9, "mean_absolute_difference_in_changes_between_members_as_percent_of_their_mean_size": 47.8}, "PBEsol against r²SCAN+rVV10": {"on_each_member's_sign": {"agree": 10, "disagree": 0}, "on_each_pair's_order": {"agree": 41, "disagree": 0, "too_close_to_tell": 4}, "mean_difference": 0.84, "mean_absolute_difference_as_percent_of_the_mean_size": 3.9, "mean_absolute_difference_in_changes_between_members_as_percent_of_their_mean_size": 25.8}, "LDA against r²SCAN+rVV10": {"on_each_member's_sign": {"agree": 10, "disagree": 0}, "on_each_pair's_order": {"agree": 40, "disagree": 0, "too_close_to_tell": 5}, "mean_difference": 3.2, "mean_absolute_difference_as_percent_of_the_mean_size": 13.5, "mean_absolute_difference_in_changes_between_members_as_percent_of_their_mean_size": 152.0}}}, {"quantity": "the polar phase's e33, in C/m²", "methods_and_checks": ["DFT, for one domain at 0 K, from structures that the learned potential PET-MAD proposed. Each functional has its own relaxations. Signs are for an axis along the polarisation, as counted from the fluorite structure. This quantity wasn't checked against measurements in HfO2 or ZrO2."], "members": [{"member": "Al", "r²SCAN+rVV10": -0.73, "r²SCAN": -0.85, "PBEsol": -0.49, "LDA": -0.74}, {"member": "Y", "r²SCAN+rVV10": -0.95, "r²SCAN": -0.68, "PBEsol": -0.82, "LDA": -1.14}, {"member": "La", "r²SCAN+rVV10": -0.92, "r²SCAN": -0.81, "PBEsol": -1.05, "LDA": -1.44}, {"member": "Gd", "note": "In LDA the polar cell lies 35% of the way from the pure phase to the tetragonal phase, so its piezoelectric constants can be far from an undistorted one's.", "r²SCAN+rVV10": -0.09, "r²SCAN": -0.03, "PBEsol": 0.12, "LDA": 2.37}, {"member": "Ga", "r²SCAN+rVV10": -0.5, "r²SCAN": -0.3, "PBEsol": -0.34, "LDA": -0.68}, {"member": "Sc", "r²SCAN+rVV10": -0.76, "r²SCAN": -0.55, "PBEsol": -0.7, "LDA": -0.95}, {"member": "In", "r²SCAN+rVV10": -0.72, "r²SCAN": -0.53, "PBEsol": -0.67, "LDA": -0.93}, {"member": "Nd", "r²SCAN+rVV10": -1.26, "r²SCAN": -0.95, "PBEsol": -1.13, "LDA": -1.52}, {"member": "Er", "r²SCAN+rVV10": -0.92, "r²SCAN": -0.65, "PBEsol": -0.79, "LDA": -1.08}, {"member": "Lu", "r²SCAN+rVV10": -0.83, "r²SCAN": -0.59, "PBEsol": -0.74, "LDA": -1.0}], "agreement": {"margin": 0.015, "all methods": {"on_each_member's_sign": {"agree": 9, "disagree": 1}, "on_each_pair's_order": {"agree": 37, "disagree": 7, "too_close_to_tell": 1}}, "r²SCAN against r²SCAN+rVV10": {"on_each_member's_sign": {"agree": 10, "disagree": 0}, "on_each_pair's_order": {"agree": 37, "disagree": 6, "too_close_to_tell": 2}, "mean_difference": 0.174, "mean_absolute_difference_as_percent_of_the_mean_size": 25.8, "mean_absolute_difference_in_changes_between_members_as_percent_of_their_mean_size": 41.1}, "PBEsol against r²SCAN+rVV10": {"on_each_member's_sign": {"agree": 9, "disagree": 1}, "on_each_pair's_order": {"agree": 42, "disagree": 1, "too_close_to_tell": 2}, "mean_difference": 0.107, "mean_absolute_difference_as_percent_of_the_mean_size": 17.3, "mean_absolute_difference_in_changes_between_members_as_percent_of_their_mean_size": 33.1}, "LDA against r²SCAN+rVV10": {"on_each_member's_sign": {"agree": 9, "disagree": 1}, "on_each_pair's_order": {"agree": 42, "disagree": 1, "too_close_to_tell": 2}, "mean_difference": 0.057, "mean_absolute_difference_as_percent_of_the_mean_size": 56.6, "mean_absolute_difference_in_changes_between_members_as_percent_of_their_mean_size": 188.6}}}, {"quantity": "the polar phase's d33 with its plane clamped, in pm/V", "methods_and_checks": ["DFT, for one domain at 0 K, from structures that the learned potential PET-MAD proposed. Each functional has its own relaxations. Signs are for an axis along the polarisation, as counted from the fluorite structure. This quantity wasn't checked against measurements in HfO2 or ZrO2."], "members": [{"member": "Al", "r²SCAN+rVV10": -1.92, "r²SCAN": -2.97, "PBEsol": -1.31, "LDA": -1.8}, {"member": "Y", "r²SCAN+rVV10": -2.39, "r²SCAN": -1.7, "PBEsol": -2.12, "LDA": -2.81}, {"member": "La", "r²SCAN+rVV10": -2.61, "r²SCAN": -2.28, "PBEsol": -2.97, "LDA": -3.91}, {"member": "Gd", "note": "In LDA the polar cell lies 35% of the way from the pure phase to the tetragonal phase, so its piezoelectric constants can be far from an undistorted one's.", "r²SCAN+rVV10": -0.45, "r²SCAN": -0.22, "PBEsol": 0.06, "LDA": 5.17}, {"member": "Ga", "r²SCAN+rVV10": -1.24, "r²SCAN": -0.8, "PBEsol": -0.9, "LDA": -1.64}, {"member": "Sc", "r²SCAN+rVV10": -1.85, "r²SCAN": -1.32, "PBEsol": -1.75, "LDA": -2.28}, {"member": "In", "r²SCAN+rVV10": -1.77, "r²SCAN": -1.29, "PBEsol": -1.69, "LDA": -2.23}, {"member": "Nd", "r²SCAN+rVV10": -3.53, "r²SCAN": -2.6, "PBEsol": -3.17, "LDA": -4.08}, {"member": "Er", "r²SCAN+rVV10": -2.3, "r²SCAN": -1.62, "PBEsol": -2.04, "LDA": -2.63}, {"member": "Lu", "r²SCAN+rVV10": -2.04, "r²SCAN": -1.44, "PBEsol": -1.88, "LDA": -2.42}], "agreement": {"margin": 0.05, "all methods": {"on_each_member's_sign": {"agree": 9, "disagree": 1}, "on_each_pair's_order": {"agree": 37, "disagree": 7, "too_close_to_tell": 1}}, "r²SCAN against r²SCAN+rVV10": {"on_each_member's_sign": {"agree": 10, "disagree": 0}, "on_each_pair's_order": {"agree": 39, "disagree": 5, "too_close_to_tell": 1}, "mean_difference": 0.386, "mean_absolute_difference_as_percent_of_the_mean_size": 29.7, "mean_absolute_difference_in_changes_between_members_as_percent_of_their_mean_size": 55.7}, "PBEsol against r²SCAN+rVV10": {"on_each_member's_sign": {"agree": 9, "disagree": 1}, "on_each_pair's_order": {"agree": 43, "disagree": 2}, "mean_difference": 0.233, "mean_absolute_difference_as_percent_of_the_mean_size": 15.2, "mean_absolute_difference_in_changes_between_members_as_percent_of_their_mean_size": 32.4}, "LDA against r²SCAN+rVV10": {"on_each_member's_sign": {"agree": 9, "disagree": 1}, "on_each_pair's_order": {"agree": 42, "disagree": 2, "too_close_to_tell": 1}, "mean_difference": 0.147, "mean_absolute_difference_as_percent_of_the_mean_size": 49.8, "mean_absolute_difference_in_changes_between_members_as_percent_of_their_mean_size": 161.9}}}, {"quantity": "the tetragonal phase's static permittivity normal to the film, with its fourfold axis in the film's plane", "methods_and_checks": ["DFT, for one domain at 0 K, from structures that the learned potential PET-MAD proposed. Each functional has its own relaxations. Against measurements, the static permittivity of stress-free cells in r²SCAN+rVV10 had errors of −31 to +145% (8 values) in HfO2 and its alloys and −11 to +27% (6 values) in ZrO2 and its alloys."], "members": [{"member": "Al", "r²SCAN+rVV10": 43.3, "r²SCAN": 48.4, "PBEsol": 45.9, "LDA": 37.5}, {"member": "Y", "r²SCAN+rVV10": 43.3, "r²SCAN": 48.6, "PBEsol": 45.8, "LDA": 37.7}, {"member": "Gd", "r²SCAN+rVV10": 42.3, "r²SCAN": 47.7, "PBEsol": 44.5, "LDA": 36.4}, {"member": "Ga", "r²SCAN+rVV10": 43.8, "r²SCAN": 49.1, "PBEsol": 46.4, "LDA": 37.3}, {"member": "Sc", "r²SCAN+rVV10": 47.5, "r²SCAN": 53.7, "PBEsol": 51.4, "LDA": 41.8}, {"member": "In", "r²SCAN+rVV10": 50.2, "r²SCAN": 57.4, "PBEsol": 54.4, "LDA": 43.4}, {"member": "Er", "r²SCAN+rVV10": 43.5, "r²SCAN": 48.9, "PBEsol": 46.2, "LDA": 38.1}, {"member": "Lu", "r²SCAN+rVV10": 44.1, "r²SCAN": 49.4, "PBEsol": 47.1, "LDA": 39.0}], "agreement": {"margin": 0.4, "all methods": {"on_each_member's_sign": {"agree": 8, "disagree": 0}, "on_each_pair's_order": {"agree": 21, "disagree": 0, "too_close_to_tell": 7}}, "r²SCAN against r²SCAN+rVV10": {"on_each_member's_sign": {"agree": 8, "disagree": 0}, "on_each_pair's_order": {"agree": 23, "disagree": 0, "too_close_to_tell": 5}, "mean_difference": 5.65, "mean_absolute_difference_as_percent_of_the_mean_size": 12.6, "mean_absolute_difference_in_changes_between_members_as_percent_of_their_mean_size": 24.8}, "PBEsol against r²SCAN+rVV10": {"on_each_member's_sign": {"agree": 8, "disagree": 0}, "on_each_pair's_order": {"agree": 23, "disagree": 0, "too_close_to_tell": 5}, "mean_difference": 2.96, "mean_absolute_difference_as_percent_of_the_mean_size": 6.6, "mean_absolute_difference_in_changes_between_members_as_percent_of_their_mean_size": 28.2}, "LDA against r²SCAN+rVV10": {"on_each_member's_sign": {"agree": 8, "disagree": 0}, "on_each_pair's_order": {"agree": 21, "disagree": 0, "too_close_to_tell": 7}, "mean_difference": -5.85, "mean_absolute_difference_as_percent_of_the_mean_size": 13.1, "mean_absolute_difference_in_changes_between_members_as_percent_of_their_mean_size": 23.3}}}, {"quantity": "the monoclinic phase's static permittivity normal to the film, with its long axis (when stress-free) along the film's normal and its twofold axis in the film's plane", "methods_and_checks": ["DFT, for one domain at 0 K, from structures that the learned potential PET-MAD proposed. Each functional has its own relaxations. Against measurements, the static permittivity of stress-free cells in r²SCAN+rVV10 had errors of −31 to +145% (8 values) in HfO2 and its alloys and −11 to +27% (6 values) in ZrO2 and its alloys."], "members": [{"member": "Al", "r²SCAN+rVV10": 16.6, "r²SCAN": 16.4, "PBEsol": 17.9, "LDA": 16.5}, {"member": "Y", "r²SCAN+rVV10": 16.0, "r²SCAN": 16.3, "PBEsol": 16.6, "LDA": 15.7}, {"member": "La", "r²SCAN+rVV10": 17.3, "r²SCAN": 17.4, "PBEsol": 17.6, "LDA": 16.7}, {"member": "Gd", "r²SCAN+rVV10": 16.1, "r²SCAN": 16.4, "PBEsol": 16.7, "LDA": 15.8}, {"member": "Ga", "r²SCAN+rVV10": 16.4, "r²SCAN": 16.9, "PBEsol": 17.0, "LDA": 16.1}, {"member": "Sc", "r²SCAN+rVV10": 16.0, "r²SCAN": 16.2, "PBEsol": 16.5, "LDA": 15.7}, {"member": "In", "r²SCAN+rVV10": 15.9, "r²SCAN": 16.1, "PBEsol": 16.5, "LDA": 15.6}, {"member": "Nd", "r²SCAN+rVV10": 16.8, "r²SCAN": 16.9, "PBEsol": 17.1, "LDA": 16.3}, {"member": "Er", "r²SCAN+rVV10": 16.0, "r²SCAN": 16.2, "PBEsol": 16.5, "LDA": 15.7}, {"member": "Lu", "r²SCAN+rVV10": 15.9, "r²SCAN": 16.1, "PBEsol": 16.4, "LDA": 15.6}], "agreement": {"margin": 0.2, "all methods": {"on_each_member's_sign": {"agree": 10, "disagree": 0}, "on_each_pair's_order": {"agree": 22, "disagree": 3, "too_close_to_tell": 20}}, "r²SCAN against r²SCAN+rVV10": {"on_each_member's_sign": {"agree": 10, "disagree": 0}, "on_each_pair's_order": {"agree": 23, "disagree": 0, "too_close_to_tell": 22}, "mean_difference": 0.19, "mean_absolute_difference_as_percent_of_the_mean_size": 1.4, "mean_absolute_difference_in_changes_between_members_as_percent_of_their_mean_size": 37.5}, "PBEsol against r²SCAN+rVV10": {"on_each_member's_sign": {"agree": 10, "disagree": 0}, "on_each_pair's_order": {"agree": 26, "disagree": 1, "too_close_to_tell": 18}, "mean_difference": 0.58, "mean_absolute_difference_as_percent_of_the_mean_size": 3.6, "mean_absolute_difference_in_changes_between_members_as_percent_of_their_mean_size": 51.7}, "LDA against r²SCAN+rVV10": {"on_each_member's_sign": {"agree": 10, "disagree": 0}, "on_each_pair's_order": {"agree": 26, "disagree": 0, "too_close_to_tell": 19}, "mean_difference": -0.33, "mean_absolute_difference_as_percent_of_the_mean_size": 2.0, "mean_absolute_difference_in_changes_between_members_as_percent_of_their_mean_size": 25.4}}}, {"quantity": "the tetragonal phase's static permittivity normal to the film, with its fourfold axis along the film's normal", "methods_and_checks": ["DFT, for one domain at 0 K, from structures that the learned potential PET-MAD proposed. Each functional has its own relaxations. Against measurements, the static permittivity of stress-free cells in r²SCAN+rVV10 had errors of −31 to +145% (8 values) in HfO2 and its alloys and −11 to +27% (6 values) in ZrO2 and its alloys."], "members": [{"member": "La", "note": "In r²SCAN and PBEsol the tetragonal cell has distorted with the cell's own period, and only 53 to 76% of the Hf and Zr that could have eight bonds keep them. That can halve its permittivity. The other methods are in a less distorted form.", "r²SCAN+rVV10": 20.5, "r²SCAN": 20.9, "PBEsol": 22.0, "LDA": 22.0}, {"member": "Nd", "r²SCAN+rVV10": 22.2, "r²SCAN": 21.5, "PBEsol": 24.9}], "agreement": {"margin": 0.2, "all methods": {"on_each_member's_sign": {"agree": 2, "disagree": 0}, "on_each_pair's_order": {"agree": 1, "disagree": 0}}, "r²SCAN against r²SCAN+rVV10": {"on_each_member's_sign": {"agree": 2, "disagree": 0}, "on_each_pair's_order": {"agree": 1, "disagree": 0}, "mean_difference": -0.15, "mean_absolute_difference_as_percent_of_the_mean_size": 2.6, "mean_absolute_difference_in_changes_between_members_as_percent_of_their_mean_size": 64.7}, "PBEsol against r²SCAN+rVV10": {"on_each_member's_sign": {"agree": 2, "disagree": 0}, "on_each_pair's_order": {"agree": 1, "disagree": 0}, "mean_difference": 2.1, "mean_absolute_difference_as_percent_of_the_mean_size": 9.8, "mean_absolute_difference_in_changes_between_members_as_percent_of_their_mean_size": 70.6}}}]}